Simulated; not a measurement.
{"formula": "Tm2ReC2", "space_group": "Pnma", "property": "Bader charges", "method": {"name": "r²SCAN, with Bader's analysis of the density", "program": "our DFT code", "known_error": "In our tests on ten compounds of lanthanides with 4f in the core, our DFT code's charge on the lanthanide was 0.03 to 0.08 e higher than VASP's, and no other element's differed by more."}, "notes": ["Sites are numbered by element in the order of the structure's list, and are given only where an element's atoms differ by 0.05 e or more.", "A Bader charge is not an oxidation state: in a salt it's usually smaller, and in an alloy it also counts how the atoms share the space.", "Our own script averages the atoms' charges, and gives any maximum of the density on a bond between two like atoms of a non-metal or metalloid to those atoms.", "Electrons between the atoms, as in an electride, count as an atom's unless the density has a maximum there.", "The values leave out spin–orbit coupling.", "The remaining notes are on the crystal's structure and ground state.", "Tm is calculated as trivalent, with its 4f electrons held in the core, so their moment and levels are left out. Its PAW file is pslibrary's, regenerated with an added f projector that was set by agreement with VASP.", "The ground state's values with spin–orbit coupling are our DFT code's without it, plus the changes that VASP finds in r²SCAN, since our DFT code can't add it with our PAW files that hold 4f electrons in the core."], "values": {"mean_charges_e": {"Tm": 1.68, "Re": 0.07, "C": -1.71}, "charges_of_unlike_sites_e": {"Tm1": 1.63, "Tm2": 1.72, "C1": -1.8, "C2": -1.62}, "mean_basin_volumes_Å3": {"Tm": 14.5, "Re": 21.9, "C": 13.9}}, "structure": {"cell": {"a": 6.48, "b": 5.009, "c": 9.709}, "sites": [["Tm", "4c", 0.0354, 0.25, 0.2168], ["Tm", "4c", 0.1772, 0.25, 0.5577], ["Re", "4c", 0.2174, 0.25, 0.8684], ["C", "4c", 0.3251, 0.25, 0.0521], ["C", "4c", 0.4494, 0.25, 0.7409]], "relaxed_in": "r²SCAN", "starting_structure": "a calculated one from the Materials Project"}, "ground_state": {"method": "r²SCAN", "program": "our DFT code", "energy_above_hull_meV_per_atom": 0, "magnetic_order_without_4f_moments": "none"}, "run_times": {"this_property": ["Our DFT code, r²SCAN single point with Bader charges (20 atoms, 288 k-points): 22 s on 16 vCPUs (AMD EPYC)."]}}